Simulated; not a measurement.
{"formula": "La4GaAsSe2", "space_group": "P2/m", "property": "plasma frequency and Fermi velocity", "method": {"name": "r²SCAN+rVV10", "program": "The DFT code and BoltzTraP2 26.3.1", "known_error": "In our tests on 28 metals, its plasma frequencies missed the measured ones by 13% in the median and were mostly too high, most of all in the magnets Fe and FeSn, at 1.7 and 2.6 times the measured."}, "notes": ["BoltzTraP2 interpolated the bands from 666 irreducible k-points. The sums over the Fermi surface are at 300 K, without spin–orbit coupling. The plasma frequency is Drude's, unscreened. All electrons are taken to have one mean free path λ, which isn't calculated. Correlations that make electrons heavier are left out."], "values": {"plasma_frequency_eV": 1.91, "rms_fermi_velocity_1e5_m_per_s": 3.77, "resistivity_times_mean_free_path_1e-16_ohm_m2": 53.7, "lowest_plasma_frequency_eV": 1.86, "highest_plasma_frequency_eV": 1.96, "resistivity_times_mean_free_path_along_best_axis_1e-16_ohm_m2": 49.0, "resistivity_times_mean_free_path_along_worst_axis_1e-16_ohm_m2": 61.0}, "structure": {"cell": {"a": 7.596, "b": 4.293, "c": 7.608, "beta": 108.85}, "sites": [["La", "2m", 0.2413, 0, 0.7468], ["La", "2n", 0.2469, 0.5, 0.2509], ["Ga", "1a", 0, 0, 0], ["As", "1f", 0, 0.5, 0.5], ["Se", "1e", 0.5, 0.5, 0], ["Se", "1g", 0.5, 0, 0.5]], "relaxed_in": "r²SCAN+rVV10", "starting_structure": "a calculated one from the Alexandria database"}, "ground_state": {"method": "r²SCAN+rVV10", "program": "dft", "energy_above_hull_meV_per_atom": 59, "magnetic_order": "none"}, "notes_on_the_results": {"notes": ["The plasma frequency is 1.96 eV at 5° from c, 1.91 along b and 1.86 at 5° from the normal to the bc plane, with a root mean square of 1.91. On their own k-mesh, these sums have 0.29 states per eV and atom at the Fermi level.", "The resistivity times λ is 49.0 × 10⁻¹⁶ Ω m² along b, 52.6 at 11° from c and 61.0 at 11° from the normal to the bc plane, with a harmonic mean of 53.7."]}, "run_times": {"this_property": ["r²SCAN+rVV10 single point with band energies, 5 runs (8 atoms, 200 k-points): from 10 s (bands at 100 k-points) to 24 s (bands at 666 k-points) on 16 vCPUs (AMD EPYC), summing to 86 s.", "BoltzTraP2, band interpolation and Boltzmann transport, 3 runs (8 atoms): from 2 s (4 bands, 100 irreducible k-points) to 3 s (5 bands, 666 irreducible k-points) on 4 vCPUs, summing to 8 s.", "Together these used 23 vCPU-minutes."]}}